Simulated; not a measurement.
{"formula": "Zr2ZnSi", "space_group": "P2_1/m", "property": "electric field gradients and quadrupole couplings", "method": {"name": "r²SCAN", "program": "dft", "known_error": "In our tests on 74 crystals, 83 quadrupole couplings of various elements lay typically 10% from the measured ones, and within 25% four times in five, though small ones can be far off."}, "notes": ["The gradients are for atoms at rest. Vzz is the tensor's principal value of largest size. A coupling is the size of eQVzz/h, for the isotope's tabulated quadrupole moment Q (Stone, IAEA, INDC(NDS)-0833, 2021). A site's number counts its element's sites in the structure's order."], "caution": "Some of these results are doubtful; see the notes after them.", "values": {"sites": {"Zr1": {"Vzz_1e21_V_per_m2": 2.17, "asymmetry": 0.91, "isotope": "91Zr", "quadrupole_coupling_size_MHz": 9.22, "highest_NQR_line_MHz": 2.48}, "Zr2": {"Vzz_1e21_V_per_m2": 1.3, "asymmetry": 0.08, "isotope": "91Zr", "quadrupole_coupling_size_MHz": 5.51, "highest_NQR_line_MHz": 1.65}, "Zn": {"Vzz_1e21_V_per_m2": 2.88, "asymmetry": 0.2, "Vzz_axis": "along b", "isotope": "67Zn", "quadrupole_coupling_size_MHz": 8.49, "highest_NQR_line_MHz": 2.53}, "Si": {"Vzz_1e21_V_per_m2": -0.64, "asymmetry": 0.65}}}, "structure": {"cell": {"a": 5.407, "b": 3.766, "c": 7.702, "beta": 110.05}, "sites": [["Zr", "2e", 0.2091, 0.25, 0.4249], ["Zr", "2e", 0.724, 0.25, 0.9307], ["Zn", "2e", 0.6302, 0.25, 0.2887], ["Si", "2e", 0.1385, 0.25, 0.7896]], "relaxed_in": "r²SCAN", "starting_structure": "a calculated one from the Alexandria database"}, "ground_state": {"method": "r²SCAN", "program": "dft", "energy_above_hull_meV_per_atom": 38, "magnetic_order": "none"}, "notes_on_the_results": {"notes": ["At Zr1, Zr2 and Si, a coarser mesh of k-points may change the gradient by up to a quarter, or by 0.04 × 10²¹ V/m² where it is small.", "Where the asymmetry is near 1, Vzz's sign and axis say little."]}, "run_times": {"this_property": ["r²SCAN single point with electric field gradients, 2 runs (8 atoms): 17 s (1,296 k-points) and 30 s (2,574 k-points) on 16 vCPUs (AMD EPYC)."]}}